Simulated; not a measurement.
{"formula": "Cs4SnCl6", "space_group": "R-3c", "property": "Bader charges", "method": {"name": "r²SCAN+rVV10, with Bader's analysis of the density", "program": "our DFT code", "known_error": "In our tests on over 100 crystals, our DFT code's and VASP's mean charges of an element differed by 0.01 e in the median, and by about 0.3 e at most, in perchlorates, where our DFT code's match a calculation with all the electrons."}, "notes": ["A Bader charge is not an oxidation state: in a salt it's usually smaller, and in an alloy it also counts how the atoms share the space.", "Our own script averages the atoms' charges, and gives any maximum of the density on a bond between two like atoms of a non-metal or metalloid to those atoms.", "The values leave out spin–orbit coupling.", "The remaining notes are on the crystal's structure and ground state.", "The gap of a halide in r²SCAN+rVV10 is typically 25 to 35% too narrow, by our tests."], "values": {"mean_charges_e": {"Cs": 0.86, "Sn": 1.29, "Cl": -0.79}, "mean_basin_volumes_Å3": {"Cs": 38.1, "Sn": 21.7, "Cl": 35.2}}, "structure": {"cell": {"a": 12.987, "c": 16.548}, "sites": [["Cs", "6a", 0, 0, 0.25], ["Cs", "18e", 0.3731, 0, 0.25], ["Sn", "6b", 0, 0, 0], ["Cl", "36f", 0.0269, 0.1908, 0.3999]], "relaxed_in": "r²SCAN+rVV10", "starting_structure": "a calculated one from the Alexandria database"}, "ground_state": {"method": "r²SCAN+rVV10", "program": "our DFT code", "energy_above_hull_meV_per_atom": 10, "magnetic_order": "none"}, "notes_on_the_results": {"notes": ["The basins leave out 4% of the cell, where the density is under 0.001 electrons per bohr³."]}, "run_times": {"this_property": ["Our DFT code, r²SCAN+rVV10 single point with Bader charges (22 atoms, 54 k-points): 20 s on 16 vCPUs (Intel Xeon)."]}}